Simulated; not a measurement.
{"formula": "SmRhIn", "space_group": "P-62m", "property": "surface energy and work function", "of": {"face": "(1 0 -1 0)", "termination": "Sm, with Rh at 0.50 Å beneath it as cut"}, "method": {"name": "r²SCAN on a slab", "program": "our DFT code", "known_error": "In our r²SCAN tests, work functions were 0.2 eV too low on average and up to 0.7 (37 faces of 16 crystals), and five elements' mean surface energies within 21% of measurement; compounds' are untested."}, "notes": ["The surface stress is rough: in our test on one face of a metal, it went from 0.8 to 1.9 N/m with the mesh and the thickness.", "The cut breaks 13.3 Sm–In (3.24 Å), 13.3 Sm–Rh (3.03 Å) and 6.7 Rh–In (2.87 Å) bonds per nm², for the two new faces together.", "The slab is bare and stoichiometric. A learned potential (PET-OMat) chose its cut and starting positions, from which r²SCAN relaxed it. A reconstruction may have been missed, and no other thickness was tried.", "The remaining notes are on the crystal's structure and ground state.", "A real form can lie above another if it is made at high pressure or temperature. DFT can also misrank two forms, as r²SCAN puts rutile above anatase, and hcp Co above bcc.", "Sm is calculated as trivalent, with its 4f electrons held in the core, so their moment and levels are left out. Its PAW file is pslibrary's, regenerated with an added f projector that was set by agreement with VASP."], "caution": "The crystal's structure or ground state is in some doubt; see the notes after the results.", "values": {"surface_energy_J_per_m2": 1.27, "work_function_eV": 3.11, "tensile_surface_stress_averaged_over_directions_N_per_m": 0.8, "outer_atoms_move_out_from_slab_middle_A": {"Sm": -0.22}}, "structure": {"cell": {"a": 7.541, "c": 3.983}, "sites": [["Sm", "3f", 0.4094, 0, 0], ["Rh", "1a", 0, 0, 0], ["Rh", "2d", "1/3", "2/3", 0.5], ["In", "3g", 0.7477, 0, 0.5]], "relaxed_in": "r²SCAN", "starting_structure": "a measured one from the Crystallography Open Database", "slab": {"atoms": 18, "thickness_A": 13.1, "surface_cell": {"a": 3.98, "b": 7.54, "gamma": 90.0}}}, "ground_state": {"method": "r²SCAN", "program": "our DFT code", "energy_above_hull_meV_per_atom": 6, "magnetic_order_without_4f_moments": "none"}, "notes_on_the_results": {"notes": ["The remaining notes are on the crystal's structure and ground state.", "The crystal lies 6 meV per atom above another structure of this formula, one built by analogy with a form of LuRhIn, in space group Pnma."]}, "run_times": {"this_property": ["The learned potential PET-OMat, first guess at the structure, which DFT may not use (9 atoms): 11 s on 4 vCPUs (AMD EPYC).", "The learned potential PET-OMat, screening and relaxations of candidate slabs, 3 runs (at most 112 atoms): from 23 s (1 face) to 4.3 min (10 faces) on 16 vCPUs, summing to 5.3 min.", "Our DFT code, r²SCAN relaxation in a fixed cell, 3 runs (cell with vacuum): from 27 s (27 atoms, 25 k-points, 4 steps) to 71 s (36 atoms, 25 k-points, 6 steps) on 16 vCPUs (AMD EPYC), summing to 2.1 min.", "Our DFT code, r²SCAN single point, 3 runs (cell with vacuum): from 31 s (27 atoms, 64 k-points) to 81 s (36 atoms, 49 k-points) on 16 vCPUs (AMD EPYC), summing to 2.5 min.", "Our DFT code, r²SCAN single point, 3 runs (9 atoms): from 33 s (1,088 k-points) to 2.2 min (1,176 k-points) on 4 vCPUs (AMD EPYC), summing to 4.6 min.", "Together these used 2.9 vCPU-hours.", "These runs were for 3 cuts of its faces together."]}}